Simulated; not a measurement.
{"film": "amorphous In–Ga–Zn oxide (In:Ga:Zn = 2:1:1)", "defect": "one added F", "series": "Added F atoms in amorphous In–Ga–Zn oxide (In:Ga:Zn = 2:1:1), from site to site", "method": "Plane-wave PAW DFT in our DFT code, at the one k-point (¼, ¼, ¼) and at the film's own fixed lattice. r²SCAN found the structures, with the middle of a smooth cutoff at 330 eV in the searches and then at 540 eV. HSE06, DD-PBE0 and HISS are single points at those structures, at 510 eV. DD-PBE0 has 1/ε∞ = 0.267 of exact exchange, by the film's calculated ε∞, and HISS is a double range-separated hybrid. An even number of electrons was relaxed without spin, and then tested for a lower magnetic state in r²SCAN, but not in the hybrids. \"HSE06, relaxed\" is no single point, but has each structure converged again in HSE06. At each charge DFT relaxed starting structures about the site. Where a first round of those gave a form of the wanted sort, with an even number of electrons, a learned potential proposed more. The lowest form of that sort was taken, which needn't be the lowest in the cell. Where hops were searched, it then settled, step by step, into any lower minimum that it reaches with its charge kept, either over less than 0.2 eV or, if that minimum is no hop away, by a way no higher than its lowest hop. The film wasn't annealed about it. Only the ion F⁻ was searched, between the film's atoms or in the place of an O that it pushes out. The first starts lay within about 3.5 Å of the chosen O, and were followed wherever they relaxed to. A formation energy has the Fermi level at the same method's conduction edge, counts F from ½F₂ at rest, and has Kumagai and Oba's correction for a charge's images. The edges are from a 2×2×2 mesh through Γ. Electrons that spread over more than a quarter of the atoms are the band's, and give no value. Atoms' charges and spins, lengths and harmonic wavenumbers are r²SCAN's, the last with all but the defect's own atoms held. A free energy adds the ideal gases, those atoms' modes and an O₂'s spin states, less the chosen O's three modes for each O of the film that those atoms include or replace, and no other change in the film's vibrations or edges. To see whether the glass itself had relaxed, each of r²SCAN's forms was undone and relaxed, which can miss a gain. A form one hop away wasn't, and may include one. It's the end of a hop that was recorded, and others may end lower. In, Ga and Zn count as bonded to O, F or N within 2.65, 2.35 and 2.5 Å, and to Cl within 0.35 more. Two anions are bonded within 2.1 Å, or 2.3 with Cl. A metal's count of O leaves out an added O₂. Its bond to O is broken or made if it passes that length by 0.15 Å on both sides. Coordinates are in Å from the middle of the defect's anions, or from the O that has most of a lone hole, as are a form's distances to the chosen site and to other forms. The film's change leaves out any atom that is added or taken out, with its bonds.", "film's_making": "The film is modelled by 8 cubic, periodic and stoichiometric cells of 171 atoms, with no surface and no hydrogen of their own. A learned potential cooled each from a melt, at 10 K/ps from 1,900 to 700 K, at no pressure. r²SCAN relaxed the cells to zero pressure, though a cube keeps a shear stress of about 1 GPa, and aged them: it put a vacancy (neutral, and +2) or a proton at each O, or a hydride beside each metal atom, relaxed, undid that and relaxed again, and kept any form that was over 0.04 eV lower with no O–O or metal–metal bond. A wider search can still find lower ones. A sputtered or ALD film isn't made so, and its structure may differ.", "known_errors": "At 30 sites of ten such defects in three compositions, r²SCAN's search was repeated with up to twice the starts and other random shakes. Of their 55 forms, 51 kept their energy within 0.05 eV. The other four differed by 0.3 to 0.5 eV (20 to 35% of r²SCAN's mean gap), two each way, so a search can miss a lower form. In cells four times as large, relaxed again in r²SCAN at the lower cutoff and with no new search, 55 formation energies moved by 0.13 eV, and 39 levels by 0.12 (root mean squares; both about 9% of that gap). Those of charged added O, of two holes and of two trapped electrons moved by up to 0.5. At the same structures, 16 r²SCAN levels differed in VASP by 0.04 eV, and 47 formation energies by 0.08 (root mean squares; 3 and 6% of that gap).", "lab_check": "No energy or level of this defect in an amorphous film was compared with a measurement, so those and their trends with composition are unchecked. In crystals, the enthalpies of making ZnF₂ and GaF₃ from their metals' oxides and F₂, with O₂ given off, were compared with measured ones, at 298 K and with r²SCAN's harmonic modes. HSE06's were 2.5% off (0.05 eV for each F; a root mean square), within our bar of 0.2 eV, r²SCAN's and DD-PBE0's 3%, and HISS's 6%. HSE06's gap of amorphous InGaZnO₄ is 21% under measured ones, and DD-PBE0's and HISS's are 8 to 9% over.", "cell": {"atoms": "In36 Ga18 Zn18 O99", "side_Å": 13.0, "film's_density_g/cm³": 6.1}, "site": "cell 3, site 146, an O that was chosen at random, apart from its cell's others", "cell's_gap_eV": {"r²SCAN": 1.32, "HSE06": 2.39, "DD-PBE0": 3.25, "HISS": 3.36, "HSE06, relaxed": 2.46}, "calculated_static_permittivity_in_the_correction": 13.8, "charges": [{"charge": "−1", "starting_structures": "54", "it_is": "a fluoride ion", "its_anions": [{"atom": "F", "its_metals_(and_how_many_O_each_has)": "Zn at 2.10 Å (3 O), Zn at 2.19 Å (3 O), In at 2.26 Å (5 O)", "Bader_charge_e": -0.8}], "from_the_chosen_site_Å": 3.31, "film's_change": {"furthest_move": "O by 1.62 Å", "move_over_0.5_Å": "4 O, 1 Zn and 1 Ga", "bonds_broken": "2 In–O and 3 Zn–O", "bonds_made": "1 In–O and 2 Zn–O"}, "atoms_within_3.5_Å_xyz": "F 0.00 0.00 0.00; Zn -0.10 1.61 -1.34; Zn 0.09 -1.20 -1.83; In -0.88 0.21 2.08; O -2.55 -0.38 0.71; O 0.68 0.39 -2.68; O 1.04 -0.14 2.86; Ga -2.76 1.28 -0.11; O 1.16 2.50 1.36; O -1.86 2.03 1.39; O -1.93 1.80 -1.65; O 1.77 -2.18 -1.60; Zn -2.67 -1.77 -0.69; O 1.38 2.71 -1.33; O -1.21 -2.56 -1.86; Ga 2.04 1.35 2.47", "its_own_atoms'_wavenumbers_cm⁻¹": [314, 230, 197], "formation_energy_eV": {"r²SCAN": -2.9, "HSE06": -2.88, "DD-PBE0": -3.31, "HISS": -3.72, "HSE06, relaxed": -2.92}, "of_which_the_images'_correction_in_r²SCAN_eV": 0.08, "to_add_for_a_free_energy_eV": {"against": "1 bar of F₂"}}], "note_on_the_runs": "A run of rough relaxations has up to four, with the time of all and the steps of the longest.", "run_times": ["rough r²SCAN relaxations of a search, in our DFT code, 17 runs (171 to 172 atoms): 140 to 1,519 s each on 4 vCPUs (AMD EPYC, Intel Xeon).", "relaxations with a learned potential, and not DFT (172 atoms): 7 s on one shared H100.", "r²SCAN relaxation and single point, in our DFT code, 2 runs (171 to 172 atoms): 244 to 544 s each on 8 vCPUs (AMD EPYC, Intel Xeon).", "single points in HSE06, DD-PBE0, HISS, with the search for lower states, in our DFT code (172 atoms): 41 s on one H100.", "HSE06 relaxation and single point, in our DFT code (172 atoms): 25 s on one H100.", "r²SCAN force constants by finite differences, in our DFT code, 2 runs (171 to 172 atoms): 229 to 330 s each on 8 vCPUs (AMD EPYC).", "the molecule F₂ in each method, with its modes, in our DFT code (2 atoms): 270 s on 8 vCPUs (AMD EPYC).", "rough r²SCAN relaxations of a search, in our DFT code (171 atoms): 52 s on 8 vCPUs (AMD EPYC).", "single points in HSE06, DD-PBE0, HISS, with the search for lower states, in our DFT code (171 atoms): 40 s on one H200.", "HSE06 relaxation and single point, in our DFT code (171 atoms): 24 s on one H200.", "single points in r²SCAN, HSE06, DD-PBE0, HISS, with the search for lower states, in our DFT code (171 atoms): 134 s on one H200.", "single points in HSE06, with the search for lower states, in our DFT code (171 atoms): 36 s on one H200."]}